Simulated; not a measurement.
{"formula": "Ga2AlN3", "space_group": "Imm2", "property": "point defect", "of": {"defect": "interstitial N"}, "method": {"name": "r²SCAN supercell at one k-point, searched from several starting structures in PBEsol, relaxed in VASP, given its energies by single points in our DFT code, corrected for its size, and set against HSE06's band edges", "program": "VASP 6.6.1 for the supercells' structures, with our DFT code for their energies, our DFT code for the band edges and the permittivity, and pydefect 0.10.1 for the correction", "known_error": "This sort of defect wasn't checked systematically, but donors' levels deeper than 0.1 eV were 0.4 eV from measured ones on average, and anion vacancies' 0.6 eV; formation energies were 0.5 eV off for Schottky and Frenkel pairs, nearly all in halides, and a like calculation of neutral oxygen vacancies was 0.8 eV off. All those tests but the oxygen vacancies' had VASP's energies for the supercells, and not our DFT code's. The cells weren't relaxed again in our DFT code, which would usually change the energies only slightly. A capture's relaxation and emission peak are more sensitive to that."}, "notes": ["N₂ is taken as no richer than at 1000 K and 1 bar, and all else is at 0 K.", "The remaining notes are on the crystal's structure and ground state.", "The gap in r²SCAN is typically 20 to 30% too narrow, by our tests."], "caution": "Some of these results are doubtful; see the notes after them.", "values": {"host_band_gap_eV": 3.77, "stable_charges": [2, 1, 0, -1], "transition_levels": [{"charges": "+2/+1", "above_valence_band_eV": 0.47, "below_conduction_band_eV": 3.3}, {"charges": "+1/0", "above_valence_band_eV": 2.38, "below_conduction_band_eV": 1.38}, {"charges": "0/-1", "above_valence_band_eV": 2.64, "below_conduction_band_eV": 1.13}], "formation_energy_with_fermi_level_at_valence_band_top_eV": {"+3": 3.24, "+2": 3.1, "+1": 3.56, "0": 5.95, "-1": 8.59}, "formation_energy_with_fermi_level_in_mid_gap_eV": 5.45, "growth_for_these_energies": {"favours_the_defect": "most", "chemical_potentials_from_elements_at_0_K_eV": {"N": -1.03}, "in_equilibrium_with": ["the phases into which the crystal would decompose, in its place", "N₂ gas at 1000 K and 1 bar"]}, "opposite_growth": {"chemical_potentials_from_elements_at_0_K_eV": {"N": -1.31}, "in_equilibrium_with": ["the phases into which the crystal would decompose, in its place", "elemental Ga", "solid GaN from the Materials Project"], "adds_to_formation_energy_eV": 0.28}, "unpaired_electrons": {"+2": 1, "+1": 2, "0": 1, "-1": 0}, "capture_of_a_carrier": {"charge_before": 0, "captures": "hole", "zero_phonon_line_eV": 2.38, "relaxation_energy_eV": 1.55, "mean_phonon_energy_meV": null, "huang_rhys_factor": null, "classical_barrier_to_nonradiative_capture_eV": null, "emission_peak_if_radiative_eV": 0.84, "emission_width_at_300_K_eV": 0.83}}, "structure": {"cell": {"a": 3.151, "b": 9.453, "c": 4.451}, "sites": [["Ga", "4d", 0, 0.3341, 0], ["Al", "2a", 0, 0, 0.0011], ["N", "2b", 0, 0.5, 0.7377], ["N", "4d", 0, 0.1627, 0.7565]], "relaxed_in": "r²SCAN", "starting_structure": "a calculated one from the Alexandria database"}, "ground_state": {"method": "r²SCAN", "program": "our DFT code", "energy_above_hull_meV_per_atom": 13, "magnetic_order": "none"}, "notes_on_the_results": {"notes": ["Charges from +3 to −3 were calculated, in a supercell of 72 atoms whose images lie 9.5 Å apart. There, at one mean-value k-point, away from Γ, VASP relaxed 25 defect structures with PBEsol, and then, with r²SCAN, the best at each charge that the defect held. A relaxation stops, often at its first step in the second functional, once it is predicted to gain under 4 meV more in the first or 8 meV in the second, and that gain is counted. One that runs out of steps may have up to 50 meV left. The size correction (after Kumagai and Oba) uses a static permittivity of 9.2.", "Aligned by the mean electrostatic potential, HSE06's valence-band top lies 0.60 eV below r²SCAN's, and its conduction-band bottom 0.22 eV above r²SCAN's, whose gap is 2.95 eV with the supercell's settings. Unless it is said below, a deep level stays put while those edges move, so its depth changes by that edge's shift.", "The formation energies and levels are from single points in our DFT code with r²SCAN, at the same k-point, on the structures that VASP relaxed: the perfect cell's and the defect's at charges of +3, +2, +1, 0, −1, −2 and −3. The elements' energies are our DFT code's too, as the chemical potentials are. The structures, the spins, the orbitals that decide which states count and the relaxation that follows a capture are VASP's. So are r²SCAN's own gap and band edges above.", "At a charge of −1, it has 1 N at 1.52 Å and 1 Al at 1.76 Å, and one N atom has moved 0.8 Å away from it. At a charge of 0, with one unpaired electron and 81% of the atoms' spin on two N, it has 1 N at 1.39 Å, and one N atom has moved 0.8 Å away from it. At a charge of +1, with two unpaired electrons and 78% of the atoms' spin on two N, it has 1 N at 1.30 Å. At a charge of +2, with one unpaired electron and 74% of the atoms' spin on two N, it has 1 N at 1.21 Å.", "At a charge of +3 it or the atoms near it can rearrange, but the best such structure that was found misses being stable by 0.15 eV where it comes nearest: it has 1 N at 1.16 Å.", "These energies put the crystal 13 meV per atom above its competing phases of other formulas, which is within the functional's error, so it is taken as level with them, which narrows the chemical potentials' range or fixes them. From its element at 0 K, whatever else that would form, it costs 1.03 eV less.", "At a charge of 0 the defect can capture a hole from the valence-band top, which frees 2.38 eV. The atoms then move, and give 1.55 eV to phonons, so the emission peaks at 0.84 eV. Of that relaxation, 0.20 eV is the correction for the cell's size, mostly for the ions' polarisation beyond it. The motion and its forces are only those within the cell. By the forces that set off that motion, the phonons' mean energy is 71 meV, and so the Huang–Rhys factor is 22. That makes the band 0.78 eV wide at half its height in the cold, and 0.83 eV at 300 K. The two states' parabolas cross 0.11 eV up, which is the classical barrier to capture without light. Any error in HSE06's gap passes into these energies. The atoms' path between the two charges isn't known, so the phonons' energy, the Huang–Rhys factor and the barrier can't be trusted. In our tests in GaN, this method's emission peaks were 0.15 to 0.9 eV too low.", "With the Fermi level at the valence-band top, the formation energy is 13.97 eV at a charge of −2 and 17.87 eV at −3. By these runs those charges are never stable, and in a larger cell the defect may not keep them.", "The size correction reaches 2.1 eV, so the energy at a charge of +3 is less sure. The level (+2/+1) lies inside r²SCAN's own valence band, and would leave the gap if it moved with that edge to HSE06's. Each charge's spin was chosen at a k-point that splits degenerate levels, and in PBEsol unless another came close there, so a higher one may be the true one. Only its likeliest places were calculated, so a lower one may have been missed. Only the nearest neighbours are listed, so longer bonds may be left out. HSE06 often makes so wide a gap too narrow, by a few tenths of an eV or, in the widest, by over 2 eV, so levels may lie further from one edge or both than is given, and one just inside the true gap may be missed. The edges' error also passes into the formation energies of charged states, and of those with a shallow or localised carrier."]}, "run_times": {"this_property": ["Our DFT code, r²SCAN single point, 9 runs: from 6 s (6 atoms, 135 k-points) to 50 s (73 atoms, 1 k-point, spin-polarised, charged cell) on 4 vCPUs (Intel Xeon), summing to 3.9 min.", "Our DFT code, HSE06 single point (6 atoms, 135 k-points): 12 s on 16 vCPUs (AMD EPYC).", "Our DFT code, r²SCAN single point with band energies (6 atoms, 243 k-points, bands at 4 k-points): 9 s on 4 vCPUs (Intel Xeon Platinum 8175M).", "Our DFT code, r²SCAN DFPT Γ-point phonons, permittivity and Born charges with their ground state (6 atoms, 240 k-points, further k-points of its own for the field's response): 40 s on 4 vCPUs (Intel Xeon 6975P-C).", "pydefect, finite-size charge corrections, 31 runs: 2 to 3 s each on 4 vCPUs, summing to 65 s.", "Its runs, timed or not, include those on the perfect crystal, and any on an element, but not those behind its hull of competing phases."]}}